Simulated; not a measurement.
{"formula": "MgBeSn2P4", "space_group": "I-4", "property": "point defect", "of": {"defect": "C on P's site"}, "method": {"name": "DD-RSH-CAM supercell at one k-point, with the atoms held where r²SCAN left them after a search in PBEsol, and corrected for its size", "program": "VASP 6.6.1, with our DFT code for the band gap and the permittivities, and pydefect 0.10.1 for the correction", "known_error": "Four deep acceptors' levels were 0.4 to 1.2 eV deeper than measured."}, "notes": ["Charges from +1 to −1 were calculated, in a supercell of 48 atoms whose images lie 10.5 Å apart. There, at one mean-value k-point, away from Γ, VASP relaxed nine defect structures with PBEsol, and then, with r²SCAN, the best at each charge that the defect held. A relaxation stops, often at its first step in the second functional, once it is predicted to gain under 4 meV more in the first or 8 meV in the second, and that gain is counted. One that runs out of steps may have up to 50 meV left. The size correction (after Kumagai and Oba) uses a static permittivity of 11.4 to 11.7 by axis.", "Only the nearest neighbours are listed, so longer bonds may be left out.", "The remaining notes are on the crystal's structure and ground state.", "The gap in r²SCAN is typically 20 to 30% too narrow, by our tests."], "structure": {"cell": {"a": 5.613, "c": 11.34}, "sites": [["Mg", "2a", 0, 0, 0], ["Be", "2c", 0, 0.5, 0.25], ["Sn", "2b", 0, 0, 0.5], ["Sn", "2d", 0, 0.5, 0.75], ["P", "8g", 0.2251, 0.2739, 0.1346]], "relaxed_in": "r²SCAN", "starting_structure": "a calculated one from the Open Quantum Materials Database"}, "values": {"host_band_gap_eV": 1.98, "stable_charges": [0, -1], "further_charges_may_be_stable": true, "transition_levels": [{"charges": "0/-1", "above_valence_band_eV": 0.24, "below_conduction_band_eV": 1.75}]}, "ground_state": {"method": "r²SCAN", "program": "our DFT code", "energy_above_hull_meV_per_atom": 30, "magnetic_order": "none"}, "notes_on_the_results": {"notes": ["VASP then ran DD-RSH-CAM on two of the defect's structures and on the perfect cell, with the atoms held. Those are the states that were stable in r²SCAN or might become so, and the hybrid hasn't tested any other charge. The valence-band top is the perfect cell's highest level, moved by r²SCAN's step from its k-point to the true top, and the gap of 2.0 eV is DD-RSH-CAM's by our DFT code. These values leave out spin–orbit coupling, which narrows the ground state's gap by 0.02 eV. DD-RSH-CAM's share of exact exchange falls from 100% at short range to 11% at long range, which is the inverse of the crystal's electronic permittivity, and is half way between at 0.4 Å.", "As the Fermi level rises through the gap, the defect's charge goes from 0 to −1. (0/−1) lies 0.24 eV above the valence-band top and 1.75 eV below the conduction-band bottom. No positive state was found to be stable in the gap (but no starting structure put a second hole into the first one's distortion).", "Counting from the valence-band top, the study from r²SCAN's energies, in HSE06's gap of 1.9 eV, has (0/−1) at 0.08 eV. That puts (0/−1) 1.79 eV below HSE06's conduction-band bottom. That study's energy at a charge of 0 isn't plain r²SCAN's, whose self-interaction tends to spread a carrier. The trapped hole's energy is taken from its orbital, as calculated in the same structure without that carrier.", "At a charge of −1, it has 1 Be at 1.83 Å, 2 Sn at 2.18 Å and 1 Mg at 2.19 Å, where P had 1 Be at 2.22 Å, 1 Mg at 2.51 Å and 2 Sn at 2.51 to 2.54 Å. At a charge of 0, with one unpaired electron and 56% of the atoms' spin on one C, it has 1 Be at 1.94 Å, 2 Sn at 2.22 Å and 1 Mg at 2.38 Å, where P had 1 Be at 2.22 Å, 1 Mg at 2.51 Å and 2 Sn at 2.51 to 2.54 Å."]}, "run_times": {"this_property": ["Our DFT code, r²SCAN DFPT permittivity and Born charges with their ground state (8 atoms, 75 k-points, further k-points of its own for the field's response): 16 s on 16 vCPUs (AMD EPYC).", "Our DFT code, RPA@r²SCAN dielectric matrix at one q-point with its ground state (8 atoms, 4 k-points, 745 empty bands, 150 eV screening cutoff): 9 s on 16 vCPUs (AMD EPYC).", "Our DFT code, DD-RSH-CAM single point (8 atoms, 75 k-points): 42 s on 16 vCPUs (AMD EPYC).", "Our DFT code, DD-RSH-CAM's screened stand-in single point with band energies (8 atoms, 75 k-points, bands at 3 k-points): 45 s on 16 vCPUs (Intel Xeon 6975P-C).", "Our DFT code, r²SCAN single point (8 atoms, 4×4×4 k-mesh): 4 s on 4 vCPUs (AMD EPYC).", "Our DFT code, HSE06 single point with band energies (8 atoms, 75 k-points, bands at 3 k-points): 85 s on 16 vCPUs (Intel Xeon).", "Our DFT code, r²SCAN single point with band energies (8 atoms, 5×5×5 k-mesh, bands at 4 k-points): 6 s on 4 vCPUs (Intel Xeon 6975P-C).", "Our DFT code, r²SCAN DFPT Γ-point phonons, permittivity and Born charges with their ground state (8 atoms, 75 k-points, further k-points of its own for the field's response): 62 s on 4 vCPUs (Intel Xeon Platinum 8488C).", "pydefect, finite-size charge corrections, 12 runs: 2 to 3 s each on 4 vCPUs (Intel Xeon), summing to 26 s.", "Its runs, timed or not, include those on the perfect crystal, and the semilocal search for the defect's structures."]}}